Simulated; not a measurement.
{"formula": "As2S5", "space_group": "Fdd2", "property": "Seebeck coefficient against doping and temperature", "of": {"carriers": "electrons"}, "method": {"name": "Boltzmann equation at a constant relaxation time, on r²SCAN's bands with spin–orbit coupling and without rVV10", "program": "The DFT code and BoltzTraP2 26.3.1", "known_error": "In our only tests with gaps over 1 eV in r²SCAN, on three oxides and TiCoSb, whose gaps reach 2.2 eV, it fell short of all 14 measured coefficients, typically by a third. Our checks add no k-points between the lines that a note describes, so a value can occasionally be off by several times what they show, above all where many bands cross near an edge, as in a supercell."}, "notes": ["Each mass is that of one parabolic band with as many electrons and the same conductivity or Seebeck coefficient.", "The values without an axis are for grains of all orientations side by side.", "While one sign of carrier conducts, the coefficient depends on how the relaxation time changes with energy, and not on its length. The second set of values has scattering in proportion to the density of states, which in doped crystals missed measurements by more, nearly always falling short, and sometimes had the wrong sign.", "The highest power factor is sought among the dopings of 10¹⁷ to 10²¹ per cm³ that give the coefficient the carriers' own sign, and leave the Fermi level within 0.5 eV of the gap.", "Doping only moves the Fermi level in the static crystal's bands, which is crude at 10²¹ per cm³. Phonon drag and polarons are left out, and whether the crystal can be so doped or so heated isn't calculated.", "The remaining notes are on the crystal's structure and ground state.", "The gap in r²SCAN+rVV10 is typically 20 to 30% too narrow, by our tests."], "values": {"net_doping_per_cm3": [1e+18, 1e+19, 1e+20, 1e+21], "seebeck_coefficient_microvolt_per_K": {"300 K": [-573, -376, -189, -57], "600 K": [-664, -466, -271, -98], "900 K": [-710, -511, -314, -126]}, "seebeck_coefficient_with_scattering_by_density_of_states_microvolt_per_K": {"300 K": [-517, -320, -136, -21], "600 K": [-606, -408, -214, -54], "900 K": [-658, -460, -264, -85]}, "seebeck_coefficient_by_axis_microvolt_per_K": {"a": {"300 K": [-594, -398, -214, -84], "600 K": [-706, -508, -313, -136], "900 K": [-752, -553, -356, -163]}, "b": {"300 K": [-570, -373, -186, -48], "600 K": [-655, -457, -261, -81], "900 K": [-696, -497, -300, -108]}, "c": {"300 K": [-568, -371, -182, -58], "600 K": [-658, -460, -266, -104], "900 K": [-709, -511, -315, -133]}}, "conductivity_over_relaxation_time_1e18_per_ohm_m_s": {"300 K": [0.029, 0.28, 2.7, 20], "600 K": [0.023, 0.23, 2.2, 17], "900 K": [0.019, 0.19, 1.8, 15]}, "conductivity_over_relaxation_time_by_axis_1e18_per_ohm_m_s": {"a": {"300 K": [0.011, 0.11, 1.1, 12], "600 K": [0.012, 0.12, 1.2, 12], "900 K": [0.012, 0.12, 1.2, 11]}, "b": {"300 K": [0.059, 0.58, 5.5, 38], "600 K": [0.045, 0.45, 4.4, 32], "900 K": [0.035, 0.35, 3.4, 25]}, "c": {"300 K": [0.016, 0.16, 1.5, 9.2], "600 K": [0.012, 0.12, 1.2, 8.7], "900 K": [0.0097, 0.097, 0.95, 7.7]}}, "fermi_level_above_the_conduction_band_bottom_eV": {"300 K": [-0.11, -0.05, 0.02, 0.16], "600 K": [-0.28, -0.16, -0.03, 0.14], "900 K": [-0.47, -0.29, -0.11, 0.11]}, "conductivity_mass_in_electron_masses": {"300 K": [0.99, 0.99, 1.0, 1.4], "600 K": [1.2, 1.2, 1.3, 1.6], "900 K": [1.5, 1.5, 1.5, 1.9]}, "seebeck_mass_in_electron_masses": {"300 K": [1.9, 1.9, 1.9, 1.9], "600 K": [1.9, 1.9, 1.9, 1.8], "900 K": [1.8, 1.8, 1.8, 1.6]}, "highest_power_factor_over_relaxation_time_1e10_W_per_m_K2_s": {"300 K": 10, "600 K": 21, "900 K": 27}, "doping_at_that_power_factor_per_cm3": {"300 K": 2e+20, "600 K": 4e+20, "900 K": 5e+20}, "seebeck_coefficient_at_that_power_factor_microvolt_per_K": {"300 K": -143, "600 K": -165, "900 K": -181}, "gap_of_these_bands_eV": 2.31}, "structure": {"cell": {"a": 10.82, "b": 22.8, "c": 6.249}, "sites": [["As", "16b", 0.0808, 0.0623, 0], ["S", "8a", 0, 0, 0.2463], ["S", "16b", 0.0248, 0.1501, 0.1467], ["S", "16b", 0.0815, 0.4423, 0.2496]], "relaxed_in": "r²SCAN+rVV10", "starting_structure": "a calculated one from the Open Quantum Materials Database"}, "ground_state": {"method": "r²SCAN+rVV10", "program": "dft", "energy_above_hull_meV_per_atom": 65, "magnetic_order": "none"}, "notes_on_the_results": {"notes": ["The bands have a gap of 2.31 eV, against a gap of 2.32 eV without spin–orbit coupling.", "Within 0.3 eV of their bottom, the conduction bands have minima at a point near k = (1, 1, 0.22) (2 valleys). Here k is in the reciprocal axes of the conventional cell. Valleys with a barrier of under 15 meV between them count as one. Where two bands cross, the interpolation can make the crossing look like a valley.", "The sums count the calculated bands' states within 1.2 eV of the band edges, with BoltzTraP2's limit on the Fermi function's argument (fd._FD_XMAX) set to 60. For the second set, our script finds the mean squared velocity at each energy in bins of 0.005 meV, on up to eight randomly shifted k-meshes.", "BoltzTraP2 interpolated the bands from 977 k-points that symmetry leaves distinct, and misses further points near the edges by about 2 meV. The crystal's lattice planes lie up to 11.4 Å apart, so each k-point near a band edge was put on a line of 16 across the zone, at right angles to those planes. As a check, the sums were repeated with lines of half as many, and with a Fourier series that is smoother from one line to the next, each time with other random shifts. That changes the given tables of Seebeck coefficients and conductivities by 1% or less, with a coefficient's size taken as at least 86 μV/K and at most 500."]}, "run_times": {"this_property": ["r²SCAN single point, 2 runs (14 atoms): 14 s (24 k-points) and 19 s (96 k-points) on 4 vCPUs (Intel Xeon 6975P-C).", "r²SCAN single point with band energies, 2 runs (14 atoms, 24 k-points): 25 s (bands at 46 k-points) and 27 s (bands at 57 k-points) on 4 vCPUs.", "r²SCAN+SOC single point with band energies, 7 runs (14 atoms, 24 k-points): from 28 s (bands at 27 k-points) to 11 min (bands at 192 k-points) on 16 vCPUs, summing to 32 min.", "BoltzTraP2, band interpolation and Boltzmann transport, 3 runs (14 atoms, 32 bands): from 27 s (513 irreducible k-points) to 43 s (977 irreducible k-points) on 4 vCPUs (AMD EPYC), summing to 1.8 min.", "BoltzTraP2, band interpolation and search for valleys (14 atoms, 32 bands, 218 irreducible k-points): 4 s on 4 vCPUs (AMD EPYC).", "Together these used 8.7 vCPU-hours."]}}